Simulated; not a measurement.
{"formula": "Ba3SrSb2", "space_group": "Immm", "property": "band gap", "method": {"name": "HSE06, without phonons or spin–orbit coupling", "program": "dft", "known_error": "In our tests HSE06 closed several narrow gaps, of up to 0.3 eV, and an optical one of 0.75 eV. A zero can also be false where the real crystal has a lower symmetry."}, "structure": {"cell": {"a": 5.165, "b": 5.223, "c": 18.542}, "sites": [["Ba", "2a", 0, 0, 0], ["Ba", "4j", 0.5, 0, 0.1786], ["Sr", "2c", 0.5, 0.5, 0], ["Sb", "4j", 0.5, 0, 0.368]], "relaxed_in": "r²SCAN+rVV10", "starting_structure": "a calculated one from the Alexandria database"}, "values": {"band_gap_eV": 0.0, "band_gap_with_spin_orbit_eV": null}, "ground_state": {"method": "r²SCAN+rVV10", "program": "dft", "energy_above_hull_meV_per_atom": 31, "band_gap_eV": 0.0, "band_gap_with_spin_orbit_eV": 0.0, "magnetic_order": "none"}, "notes_on_the_results": {"notes": ["HSE06 with spin–orbit coupling wasn't run, since so plain a metal would have no gap with it either."]}, "run_times": {"this_property": ["HSE06 single point with band energies (6 atoms, 64 k-points, bands at 8 k-points): 25 s on 16 vCPUs (Intel Xeon)."]}}